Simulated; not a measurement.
{"formula": "ZnSe", "space_group": "F-43m", "property": "the electronic and static permittivities, Born charges and optical vibrations at Γ", "method": {"name": "the dielectric response, starting from the crystal as relaxed in BLYP", "program": "our DFT code", "run_in": "BLYP", "as_run": ["Our DFT code calculated the response to a field and the vibrations at Γ by perturbation theory in BLYP, for the relaxed crystal. The k-mesh may be coarse for the vibrations. It wasn't refined further, since a small error in their forces would change the static permittivity by under 4%."], "by_quantity": ["birefringence: BLYP, of the electrons alone, at long wavelengths; in size", "refractive index: BLYP, of the electrons alone, at long wavelengths"], "in_general": "Perturbation theory gives the electronic permittivity and, except in most magnets, the Born charges. Where it can't take the ground state's functional, another stands in. Harmonic vibrations give the ions' part. Against measurements, r²SCAN's electronic permittivity was typically 5% off (HSE06's 2%), at worst 31% high or 66% low, and the top frequency 3%. Across 120 crystals, r²SCAN's static permittivity was typically 4% off below 20, and 21% above. Our DFT code gives the electrons' response and force constants. A repeat uses VASP. Our own scripts take slopes where runs give only forces or Berry phases, impose symmetry and sum rules, find the modes, and apply Gonze and Lee's formulas.", "caveats": ["In our tests r²SCAN's ε∞ was 7% above measurement in GaAs, but 29% in Cu₂O, whose band edge has d states."]}, "notes": ["Our DFT code calculated the response to a field and the vibrations at Γ by perturbation theory in BLYP, for the relaxed crystal. The k-mesh may be coarse for the vibrations. It wasn't refined further, since a small error in their forces would change the static permittivity by under 4%."], "caution": "Some of these results are doubtful; see the notes after them.", "structure": {"cell": {"a": 5.843}, "sites": [["Zn", "4a", 0, 0, 0], ["Se", "4c", 0.25, 0.25, 0.25]], "relaxed_in": "BLYP", "starting_structure": "a measured one from the Crystallography Open Database"}, "values": {"electronic_permittivity": 7.72, "static_permittivity": 12.0, "refractive_index": 2.778, "birefringence": 0, "lowest_optical_vibration_at_Γ_in_cm⁻¹": 179, "highest_vibration_at_Γ_without_the_longitudinal_shift_in_cm⁻¹": 179, "highest_vibration_at_Γ_with_the_longitudinal_shift_in_cm⁻¹": 223}, "notes_on_the_results": {"notes": ["Electronic permittivity ε∞, with the ions held: 7.72. Well below the gap and above the vibrations, the mean gives a refractive index of 2.778. In BLYP, whose gaps are usually too narrow, the least direct gap is only 0.86 eV, so the index and the figures that follow from it may be too large. In our tests r²SCAN's ε∞ was 7% above measurement in GaAs, but 29% in Cu₂O, whose band edge has d states.", "Born charges in e, as means over directions: Zn +2.22, Se −2.22.", "Static permittivity, with the ions free and the cell held: 12.0. The ions' part comes from the vibration at 179 cm⁻¹, whose kinetic energy is 55% Zn and 45% Se.", "Optical vibrations at Γ, without the longitudinal shift, in cm⁻¹: 179* (×3). Those marked * are infrared-active. With the field that a long polar wave brings, the highest frequency in any direction is 223 cm⁻¹."], "on_the_method": {"caveats": ["In BLYP, whose gaps are usually too narrow, the least direct gap is only 0.86 eV, so the index and the figures that follow from it may be too large."]}}, "run_times": {"this_calculation": ["Our DFT code, BLYP DFPT Γ-point phonons, permittivity and Born charges with their ground state (2 atoms, 432 k-points, 4,056-point non-uniform k-mesh for the field's response in a reduced basis): 3.9 min on 4 vCPUs (Intel Xeon)."]}}